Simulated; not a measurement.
{"formula": "BiVO4", "space_group": "Pbcn", "property": "point defect", "of": {"defect": "V vacancy"}, "method": {"name": "HSE06 supercell at one k-point, with the atoms held where r²SCAN left them after a search in PBEsol, and corrected for its size", "program": "VASP 6.6.1, with our DFT code for the band gap and the permittivities, and pydefect 0.10.1 for the correction", "known_error": "This sort of defect wasn't checked systematically, but donors' levels deeper than 0.1 eV were 0.3 eV from measured ones on average, and anion vacancies' 0.5 eV."}, "notes": ["Each charge's spin was chosen at a k-point that splits degenerate levels, and in PBEsol unless another came close there, so a higher one may be the true one. Only the nearest neighbours are listed, so longer bonds may be left out.", "In such a compound of Bi and V, HSE06's gap may be too wide as well as too narrow, and the levels' depths err with it.", "The remaining notes are on the crystal's structure and ground state.", "A real form can lie above another if it is made at high pressure or temperature. DFT can also misrank two forms, as r²SCAN puts rutile above anatase, and hcp Co above bcc.", "With spin–orbit coupling a gap in r²SCAN is usually too narrow, so it needn't be nearer the real one than the gap without."], "caution": "Some of these results are doubtful; see the notes after them.", "structure": {"cell": {"a": 5.023, "b": 11.979, "c": 5.307}, "sites": [["Bi", "4c", 0, 0.1148, 0.25], ["V", "4c", 0, 0.3935, 0.25], ["O", "8d", 0.1467, 0.3076, 0.0436], ["O", "8d", 0.2442, 0.0343, 0.9154]], "relaxed_in": "r²SCAN", "starting_structure": "a measured one from the Crystallography Open Database"}, "values": {"host_band_gap_eV": 3.73, "stable_charges": [3, 2, 1, -1, -5], "transition_levels": [{"charges": "+3/+2", "above_valence_band_eV": 0.42, "below_conduction_band_eV": 3.31}, {"charges": "+2/+1", "above_valence_band_eV": 1.64, "below_conduction_band_eV": 2.1}, {"charges": "+1/-1", "above_valence_band_eV": 1.8, "below_conduction_band_eV": 1.94}, {"charges": "-1/-5", "above_valence_band_eV": 1.88, "below_conduction_band_eV": 1.85}]}, "ground_state": {"method": "r²SCAN", "program": "our DFT code", "energy_above_hull_meV_per_atom": 8, "magnetic_order": "none"}, "notes_on_the_results": {"notes": ["Charges from +3 to −5 were calculated, in a supercell of 96 atoms whose images lie 10.6 Å apart. There, at one mean-value k-point, away from Γ, VASP relaxed 66 defect structures with PBEsol, and then, with r²SCAN, the best at each charge that the defect held. A relaxation stops, often at its first step in the second functional, once it is predicted to gain under 4 meV more in the first or 8 meV in the second, and that gain is counted. One that runs out of steps may have up to 50 meV left. The size correction (after Kumagai and Oba) uses a static permittivity taken as 34 to 189 by axis. In our DFT code's perturbation theory with r²SCAN a polar vibration is too near zero in frequency to fix the permittivity, and that vibration is taken as real and very soft.", "VASP then ran HSE06 on ten of the defect's structures and on the perfect cell, with the atoms held. Those are the states that were stable in r²SCAN or might become so, and the hybrid hasn't tested any other charge. The valence-band top is the perfect cell's highest level, moved by r²SCAN's step from its k-point to the true top, and the gap of 3.7 eV is HSE06's by our DFT code. These values leave out spin–orbit coupling, which narrows the ground state's gap by 0.16 eV.", "As the Fermi level rises through the gap, the defect's charge goes from +3 to +2, then +1, then −1, then −5. (+3/+2) lies 0.42 eV above the valence-band top and 3.31 eV below the conduction-band bottom. (+2/+1) lies 1.64 eV above the valence-band top and 2.10 eV below the conduction-band bottom. (+1/−1) lies 1.80 eV above the valence-band top and 1.94 eV below the conduction-band bottom. It takes more than one electron at once (negative U), and there the charge 0 lies 0.10 eV higher. (−1/−5) lies 1.88 eV above the valence-band top and 1.85 eV below the conduction-band bottom. It takes more than one electron at once (negative U), and there the charge −2 lies 0.41 eV higher, −3 lies 0.19 eV higher and −4 lies 0.63 eV higher.", "Counting from the valence-band top, the study from r²SCAN's energies, in the same gap, has (+3/+2) at 0.68 eV; (+2/+1) at 1.53 eV; (+1/−1) at 1.67 eV; (−1/−5) at 1.78 eV.", "At a charge of −5, its 4 nearest O (at first 1.67 to 1.78 Å away) move by 0.1 to 0.4 Å outwards. At a charge of −1, with two unpaired electrons and 93% of the atoms' spin on two O, one O atom nearby moves 1.5 Å, into the empty site, and then has 1 O at 1.24 Å. At a charge of +1, one O atom nearby moves 1.3 Å towards the site, and then has 2 O at 1.44 Å, while one other O atom moves 1.3 Å towards the site, and 4 atoms have between them formed 3 O–O bonds of 1.44 Å. At a charge of +2, with one unpaired electron and 83% of the atoms' spin on three O, one O atom nearby moves 1.2 Å, and then has 1 O at 1.31 Å, while 2 other O atoms move 0.7 to 1.0 Å, and 4 atoms have between them formed 2 O–O bonds of 1.23 to 1.31 Å. At a charge of +3, with two unpaired electrons and 78% of the atoms' spin on two O, one O atom nearby moves 1.2 Å, and then has 1 O at 1.24 Å, while one other O atom moves 1.2 Å, and 4 atoms have between them formed 2 O–O bonds of 1.24 Å.", "At a charge of +3, HSE06 leaves a force of 2.8 eV/Å, net of any in the perfect cell, on an atom, so that state might gain up to some tenths of an eV by relaxing.", "At a charge of −3 or above, the vacancy's holes can bond the anions around it in many ways. So further starting structures brought those anions together, or moved one towards the empty site. The most promising new structures, if any, were also relaxed in r²SCAN, and count where it finds them clearly lower. A still lower one isn't ruled out. At a charge of −5 the correction for the cell's size is 0.6 eV. It takes the charge as a point, and hasn't been tested here at so high a charge, so what rests on that state is less sure than usual.", "The remaining notes are on the crystal's structure and ground state.", "The crystal lies 8 meV per atom above another structure of this formula, one from the Materials Project in space group I4_1/a.", "Without spin–orbit coupling, a wide gap in r²SCAN of an oxide of Bi is typically within about 10% of the measured edge of absorption."]}, "run_times": {"this_property": ["Our DFT code, r²SCAN single point (24 atoms, 32 k-points): 13 s on 4 vCPUs (Intel Xeon 6975P-C).", "Our DFT code, HSE06 single point with band energies (24 atoms, 36 k-points, bands at 6 k-points): 3.5 min on 16 vCPUs (AMD EPYC).", "Our DFT code, r²SCAN single point with band energies (24 atoms, 64 k-points, bands at 4 k-points): 14 s on 4 vCPUs (AMD EPYC 9R45).", "Our DFT code, r²SCAN DFPT Γ-point phonons, permittivity and Born charges with their ground state (24 atoms, 48 k-points, further k-points of its own for the field's response): 6.5 min on 16 vCPUs (Intel Xeon).", "Our DFT code, r²SCAN DFPT Γ-point phonons with their ground state (24 atoms, 192 k-points): 4.4 min on 16 vCPUs (Intel Xeon).", "pydefect, finite-size charge corrections, 95 runs: 2 to 10 s each on 4 vCPUs, summing to 4.6 min.", "Its runs, timed or not, include those on the perfect crystal, and the semilocal search for the defect's structures."]}}